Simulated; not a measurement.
{"formula": "MoCrFe", "space_group": "Imma", "property": "magnetic ordering temperature, exchange couplings and magnons", "method": {"name": "r²SCAN linear response, with a classical Monte Carlo", "program": "The DFT code and UppASD 6.0.2"}, "notes": ["The spins are turned slightly, with all the electrons free to relax, and the energy is mapped on E = −Σ J e·e over pairs of unit vectors, so a positive J favours parallel spins.", "The model leaves out anisotropy, which can hold a collinear order against a small gain.", "The Curie–Weiss temperature is much rougher than an ordering temperature, and can have the wrong sign where couplings compete.", "A coupling's neighbours are the number of such pairs that an atom of its first site has, on average.", "The remaining notes are on the crystal's structure and ground state.", "r²SCAN puts the magnetic metals Cr, Fe and Co too low in energy beside many of their compounds, so one that has been made can seem unstable, most of all where that element is among its competing phases.", "r²SCAN can give a metal moments that are too large, or that the real one lacks, and can choose the wrong order."], "caution": "Some of these results are doubtful; see the notes after them.", "structure": {"cell": {"a": 4.682, "b": 4.721, "c": 6.901}, "sites": [["Mo", "4e", 0, 0.25, 0.6253], ["Cr", "4c", 0.25, 0.25, 0.25], ["Fe", "4a", 0, 0, 0]], "relaxed_in": "r²SCAN", "starting_structure": "a calculated one from the Alexandria database"}, "values": {"neel_temperature_K": null, "mean_field_temperature_K": null, "curie_weiss_temperature_K": -92, "model_keeps_the_order": false, "magnon_bandwidth_meV": null, "mean_spins_with_what_they_induce_μB": {"Cr": 0.55, "Fe": 1.7}, "chief_couplings": [{"pair": "Fe–Fe", "distance_Å": 2.36, "neighbours": 2, "spins": "parallel", "J_meV": -26.9}, {"pair": "Fe–Fe", "distance_Å": 4.17, "neighbours": 2, "spins": "parallel", "J_meV": -8.7}, {"pair": "Fe–Fe", "distance_Å": 4.17, "neighbours": 2, "spins": "opposed", "J_meV": -0.3}, {"pair": "Fe–Fe", "distance_Å": 4.68, "neighbours": 2, "spins": "opposed", "J_meV": -7.8}, {"pair": "Fe–Fe", "distance_Å": 4.72, "neighbours": 2, "spins": "parallel", "J_meV": 16.2}, {"pair": "Fe–Fe", "distance_Å": 4.79, "neighbours": 8, "spins": "half opposed", "J_meV": {"from": -2.7, "to": 19.3}}, {"pair": "Cr–Fe", "distance_Å": 2.4, "neighbours": 4, "spins": "parallel", "J_meV": 3.4}, {"pair": "Cr–Fe", "distance_Å": 4.09, "neighbours": 4, "spins": "opposed", "J_meV": 2.3}, {"pair": "Cr–Fe", "distance_Å": 4.11, "neighbours": 4, "spins": "parallel", "J_meV": 0.07}, {"pair": "Cr–Cr", "distance_Å": 4.68, "neighbours": 2, "spins": "opposed", "J_meV": 9.2}]}, "ground_state": {"method": "r²SCAN", "program": "dft", "energy_above_hull_meV_per_atom": 243, "magnetic_order": "antiferromagnetic"}, "notes_on_the_results": {"notes": ["In this calculation it is a metal. The spins of Cr are given the atoms' own moments, by Hirshfeld's partitioning, since the DFT code's figure for the moment that turns with each is much smaller, or of the other sign. The magnons depend on that choice, and are rough.", "All of one atom's couplings add up to: Cr +5.98, Fe +41.7 meV. In such a sum each counts as positive where it favours this order. The model fades them out between 12 and 24 Å, and each sum is of the faded ones, though the chief couplings are given whole. Couplings that aren't listed change these sums markedly. Pairs that the crystal's symmetry relates have different couplings in this order, which no Heisenberg model on a rigid lattice would give. One cause may be that the order strains the cell, so that the pairs' lengths differ from those listed by up to 0.02 Å. The couplings are therefore averaged, and then add up to: Cr +5.99, Fe +40.4 meV. In the model, parallel spins lie 19 meV per spin above this order, with the structure held.", "Cooled in UppASD, the model ends in a spiral or canted state, 54 meV per spin below this order. That gain is 78.9% of the cooled state's energy. In that state the Fe–Fe pairs at 2.36 Å that are parallel in this order have a mean cosine of −1.00, and the Fe–Fe pairs at 4.79 Å that are opposed in this order have a mean cosine of +1.00. That is for the averaged couplings. With those that were calculated, a small turn lowers this order's energy markedly, so a canted state or another order may lie lower.", "In a classical Monte Carlo (UppASD) the cooled state orders at 586 K, against 734 K in mean field. Since that state isn't the collinear order that was calculated, neither of its temperatures is given as a value. Couplings from small turns may not hold so far from the calculated order, so they suggest only that turning some spins would lower it. Pairs with the small moments of Cr carry 27% of the couplings. Such moments change their size as they turn, which the model leaves out, so the temperatures are rough.", "The response is on a k-mesh of 648 points, with a smearing of 0.1 eV.", "A metal's distant couplings converge slowly. In our test on 142 metals of up to 16 atoms, by the force theorem, a k-mesh 1.5 times as fine, with the couplings faded out by 36 Å, changed the mean-field temperature by a median 1%. It changed those stiffnesses and magnon speeds that we would give as values by a median 3%, and one in ten by over 14%, and it reversed the order's stability against small turns in 9 of the metals.", "The remaining notes are on the crystal's structure and ground state.", "In its magnetic order, a distortion strains the crystal by up to 0.5%, which is averaged out in the structure that is given."]}, "run_times": {"this_property": ["r²SCAN single point (12 atoms, 108 k-points, spin-polarised, light settings): 31 s on 4 vCPUs (Intel Xeon).", "r²SCAN single point with exchange couplings (12 atoms, 648 k-points, spin-polarised): 52 min on 16 vCPUs (Intel Xeon).", "UppASD, classical Heisenberg Monte Carlo temperature scan with the model's ground state (6 spins and 6,846 couplings per cell, supercells of some thousands of spins): 11 min on 4 vCPUs (Intel Xeon).", "Together these used 15 vCPU-hours."]}}